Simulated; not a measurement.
{"formula": "SrCaZnF6", "space_group": "P-31c", "property": "infrared spectrum", "method": {"name": "r²SCAN, from the harmonic vibrations at Γ and the Born charges", "program": "dft", "known_error": "In our tests of r²SCAN on 200 measured infrared and Raman lines of 41 crystals, half of the frequencies were within 1.6% and nine in ten within 7%, soft ones worst, but no intensity was compared with a measurement."}, "notes": ["By symmetry, the optical modes are 3A1g + 8Eg, seen in Raman spectra alone; 5A2u + 9Eu, seen in infrared spectra alone; and 4A1u + 5A2g, seen in neither.", "Only a few kinds of bond are examined in naming a mode's motion, so it may also stretch others.", "The lines are at their harmonic, transverse frequencies. Stability away from Γ wasn't calculated. Intensities are areas, averaged over directions and for a mole of the formula as it's written. A relative one has the largest as 100, and is null where symmetry forbids the line. Brackets give the direction of the field that is absorbed. Only the main shares of the kinetic energy are given.", "The remaining notes are on the crystal's structure and ground state.", "The gap of a halide in r²SCAN is typically 25 to 35% too narrow, by our tests."], "structure": {"cell": {"a": 5.608, "c": 10.222}, "sites": [["Sr", "2b", 0, 0, 0], ["Ca", "2c", "1/3", "2/3", 0.25], ["Zn", "2d", "2/3", "1/3", 0.25], ["F", "12i", 0.028, 0.3667, 0.6395]], "relaxed_in": "r²SCAN", "starting_structure": "a calculated one from the Alexandria database"}, "values": {"infrared_active_lines": 14, "strongest_line_cm-1": 325, "its_intensity_km_per_mol": 1108, "total_intensity_km_per_mol": 2095, "highest_polar_longitudinal_frequency_cm-1": 471, "lines": [{"frequency_cm-1": 61, "symmetry": "A2u (∥ c)", "relative_intensity": 7, "raman_active": false, "kinetic_energy": "F 63%, Sr 23%"}, {"frequency_cm-1": 88, "symmetry": "Eu (⊥ c)", "relative_intensity": 1, "raman_active": false, "kinetic_energy": "F 86%"}, {"frequency_cm-1": 88, "symmetry": "A2g", "relative_intensity": null, "raman_active": false, "kinetic_energy": "Zn 51%, F 49%", "motion": "shifts ZnF₆ groups"}, {"frequency_cm-1": 88, "symmetry": "Eg", "relative_intensity": null, "raman_active": true, "kinetic_energy": "F 51%, Zn 32%, Ca 17%", "motion": "shifts ZnF₆ groups"}, {"frequency_cm-1": 109, "symmetry": "A2g", "relative_intensity": null, "raman_active": false, "kinetic_energy": "Ca 63%, F 31%"}, {"frequency_cm-1": 120, "symmetry": "Eu (⊥ c)", "relative_intensity": 0, "raman_active": false, "kinetic_energy": "Sr 79%, F 16%"}, {"frequency_cm-1": 122, "symmetry": "Eg", "relative_intensity": null, "raman_active": true, "kinetic_energy": "F 95%"}, {"frequency_cm-1": 136, "symmetry": "A2u (∥ c)", "relative_intensity": 2, "raman_active": false, "kinetic_energy": "Ca 37%, Zn 32%, F 24%"}, {"frequency_cm-1": 149, "symmetry": "Eu (⊥ c)", "relative_intensity": 18, "raman_active": false, "kinetic_energy": "Sr 54%, F 41%"}, {"frequency_cm-1": 155, "symmetry": "A1u", "relative_intensity": null, "raman_active": false, "kinetic_energy": "Sr 92%"}, {"frequency_cm-1": 183, "symmetry": "Eu (⊥ c)", "relative_intensity": 6, "raman_active": false, "kinetic_energy": "F 59%, Zn 20%", "motion": "bends ZnF₆ groups"}, {"frequency_cm-1": 188, "symmetry": "A1u", "relative_intensity": null, "raman_active": false, "kinetic_energy": "F 100%", "motion": "bends ZnF₆ groups"}, {"frequency_cm-1": 192, "symmetry": "Eg", "relative_intensity": null, "raman_active": true, "kinetic_energy": "F 78%, Zn 18%", "motion": "bends ZnF₆ groups"}, {"frequency_cm-1": 205, "symmetry": "A2g", "relative_intensity": null, "raman_active": false, "kinetic_energy": "F 71%, Zn 27%", "motion": "turns ZnF₆ groups"}, {"frequency_cm-1": 213, "symmetry": "A1g", "relative_intensity": null, "raman_active": true, "kinetic_energy": "F 100%", "motion": "bends ZnF₆ groups"}, {"frequency_cm-1": 215, "symmetry": "A2u (∥ c)", "relative_intensity": 0, "raman_active": false, "kinetic_energy": "Sr 40%, F 27%, Zn 25%"}, {"frequency_cm-1": 234, "symmetry": "Eu (⊥ c)", "relative_intensity": 1, "raman_active": false, "kinetic_energy": "F 49%, Zn 31%, Ca 18%"}, {"frequency_cm-1": 240, "symmetry": "Eg", "relative_intensity": null, "raman_active": true, "kinetic_energy": "F 38%, Zn 34%, Ca 27%"}, {"frequency_cm-1": 258, "symmetry": "Eu (⊥ c)", "relative_intensity": 1, "raman_active": false, "kinetic_energy": "F 71%", "motion": "stretches Zn–F antisymmetrically"}, {"frequency_cm-1": 258, "symmetry": "Eg", "relative_intensity": null, "raman_active": true, "kinetic_energy": "F 90%", "motion": "stretches Zn–F antisymmetrically"}, {"frequency_cm-1": 302, "symmetry": "Eg", "relative_intensity": null, "raman_active": true, "kinetic_energy": "F 100%", "motion": "bends ZnF₆ groups"}, {"frequency_cm-1": 302, "symmetry": "Eu (⊥ c)", "relative_intensity": 3, "raman_active": false, "kinetic_energy": "F 98%", "motion": "bends ZnF₆ groups"}, {"frequency_cm-1": 325, "symmetry": "Eu (⊥ c)", "relative_intensity": 100, "raman_active": false, "kinetic_energy": "F 65%, Ca 26%"}, {"frequency_cm-1": 325, "symmetry": "A2u (∥ c)", "relative_intensity": 11, "raman_active": false, "kinetic_energy": "F 87%", "motion": "stretches Zn–F antisymmetrically"}, {"frequency_cm-1": 325, "symmetry": "A2g", "relative_intensity": null, "raman_active": false, "kinetic_energy": "F 82%"}, {"frequency_cm-1": 332, "symmetry": "Eg", "relative_intensity": null, "raman_active": true, "kinetic_energy": "F 70%, Ca 22%", "motion": "stretches Zn–F antisymmetrically"}, {"frequency_cm-1": 337, "symmetry": "A2u (∥ c)", "relative_intensity": 35, "raman_active": false, "kinetic_energy": "F 61%, Ca 33%"}, {"frequency_cm-1": 359, "symmetry": "A1g", "relative_intensity": null, "raman_active": true, "kinetic_energy": "F 100%", "motion": "bends ZnF₆ groups"}, {"frequency_cm-1": 368, "symmetry": "A1u", "relative_intensity": null, "raman_active": false, "kinetic_energy": "F 98%", "motion": "bends ZnF₆ groups"}, {"frequency_cm-1": 380, "symmetry": "Eu (⊥ c)", "relative_intensity": 3, "raman_active": false, "kinetic_energy": "F 78%, Ca 17%"}, {"frequency_cm-1": 383, "symmetry": "Eg", "relative_intensity": null, "raman_active": true, "kinetic_energy": "F 77%, Ca 18%"}, {"frequency_cm-1": 432, "symmetry": "A1g", "relative_intensity": null, "raman_active": true, "kinetic_energy": "F 100%", "motion": "stretches Zn–F symmetrically"}, {"frequency_cm-1": 438, "symmetry": "A1u", "relative_intensity": null, "raman_active": false, "kinetic_energy": "F 94%", "motion": "stretches Zn–F symmetrically"}, {"frequency_cm-1": 453, "symmetry": "A2g", "relative_intensity": null, "raman_active": false, "kinetic_energy": "F 67%, Ca 20%"}]}, "ground_state": {"method": "r²SCAN", "program": "dft", "energy_above_hull_meV_per_atom": 72, "magnetic_order": "none"}, "notes_on_the_results": {"notes": ["The Born charges, as means over directions and each element's atoms, are 2.45 for Sr, 2.28 for Ca, 2.16 for Zn and −1.15 for F. A line's dipole needn't follow from the mean Born charges, since their principal values run from −1.48 to −0.75 for F."]}, "run_times": {"this_property": ["r²SCAN DFPT Γ-point phonons, permittivity and Born charges with their ground state (18 atoms, 48 k-points, further k-points of its own for the field's response): 30 s on 16 vCPUs (AMD EPYC)."]}}